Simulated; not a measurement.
{"formula": "C8H20N2NiO6", "space_group": "P2_1/c", "property": "band gap", "method": {"name": "HSE06, without phonons or spin–orbit coupling", "program": "dft", "known_error": "In our tests on 44 magnetic insulators of 3d metals, HSE06 missed the measured gap, mostly an edge of absorption, by 0.7 eV on average, and was usually too wide."}, "notes": ["The least direct gap is taken within one spin.", "HSE06's band edges were sought on its k-mesh, at points where the ground state's bands lie at or near their edges, and where its own levels pointed to a narrower gap. So a place that symmetry doesn't fix is usually taken from those bands, and is only rough.", "Excitations within a partly filled d shell can absorb light far below this gap.", "Coordinates of k are in the reciprocal axes of the conventional cell.", "The remaining notes are on the crystal's structure and ground state.", "r²SCAN+rVV10 can choose the wrong magnetic order, or give one to a crystal that really has none."], "caution": "The crystal's structure or ground state is in some doubt; see the notes after the results.", "structure": {"cell": {"a": 5.205, "b": 8.884, "c": 12.892, "beta": 92.17}, "sites": [["N", "4e", 0.2294, 0.1614, 0.9357], ["H", "4e", 0.044, 0.5913, 0.9016], ["H", "4e", 0.0567, 0.6627, 0.3501], ["H", "4e", 0.1618, 0.6491, 0.027], ["H", "4e", 0.1595, 0.1982, 0.8652], ["H", "4e", 0.3109, 0.109, 0.4746], ["H", "4e", 0.3542, 0.2422, 0.5753], ["H", "4e", 0.3186, 0.5365, 0.2442], ["H", "4e", 0.4125, 0.1233, 0.9253], ["H", "4e", 0.449, 0.1456, 0.7323], ["H", "4e", 0.4766, 0.5022, 0.8587], ["Ni", "2a", 0, 0, 0], ["C", "4e", 0.0407, 0.6817, 0.9593], ["C", "4e", 0.2318, 0.2114, 0.5083], ["C", "4e", 0.2851, 0.0216, 0.2088], ["C", "4e", 0.4892, 0.0261, 0.7223], ["O", "4e", 0.1275, 0.1158, 0.2431], ["O", "4e", 0.1515, 0.6842, 0.4186], ["O", "4e", 0.271, 0.535, 0.6184]], "relaxed_in": "r²SCAN+rVV10", "starting_structure": "a measured one from the Crystallography Open Database"}, "values": {"band_gap_eV": 5.3, "gap_type": "between opposite spins", "valence_top_at": "near k = (0, 0.25, 0)", "conduction_bottom_at": "zone-boundary point k = (0.5, 0, 0)", "least_direct_gap_eV": 5.78, "least_direct_gap_at": "Γ"}, "ground_state": {"method": "r²SCAN+rVV10", "program": "dft", "energy_above_hull_meV_per_atom": 96, "band_gap_eV": 2.9, "magnetic_order": "ferromagnetic", "kind_of_order_is_decided_in_this_method": false}, "notes_on_the_results": {"notes": ["The valence top is in the majority spin, and the conduction bottom in the other.", "The remaining notes are on the crystal's structure and ground state.", "Its volume ends 7% smaller than in the measured structure from which it began. The calculation leaves out thermal and zero-point expansion.", "The magnetic order is undecided, since the lowest states are too close to rank with confidence."]}, "run_times": {"this_property": ["HSE06 single point with band energies (74 atoms, 16 k-points, bands at 5 k-points, spin-polarised): 1.7 min on 32 vCPUs (Intel Xeon)."]}}